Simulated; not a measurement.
{"formula": "Ba3Ir(CN)3", "space_group": "P6_3/m", "property": "infrared spectrum", "method": {"name": "r²SCAN, from the harmonic vibrations at Γ and the Born charges", "program": "dft", "known_error": "In our tests of r²SCAN on 200 measured infrared and Raman lines of 41 crystals, half of the frequencies were within 1.6% and nine in ten within 7%, soft ones worst, but no intensity was compared with a measurement."}, "notes": ["By symmetry, the optical modes are 6Ag + 3E1g + 7E2g, seen in Raman spectra alone; 3Au + 6E1u, seen in infrared spectra alone; and 4Bg + 6Bu + 3E2u, seen in neither.", "Only a few kinds of bond are examined in naming a mode's motion, so it may also stretch others.", "The lines are at their harmonic, transverse frequencies. Stability away from Γ wasn't calculated. Intensities are areas, averaged over directions and for a mole of the formula as it's written. A relative one has the largest as 100, and is null where symmetry forbids the line. Brackets give the direction of the field that is absorbed. Only the main shares of the kinetic energy are given.", "The values leave out spin–orbit coupling."], "values": {"infrared_active_lines": 9, "strongest_line_cm-1": 1717, "its_intensity_km_per_mol": 7929, "total_intensity_km_per_mol": 10838, "highest_polar_longitudinal_frequency_cm-1": 1763, "lines": [{"frequency_cm-1": 48, "symmetry": "E2g", "relative_intensity": null, "raman_active": true, "kinetic_energy": "Ba 51%, Ir 34%"}, {"frequency_cm-1": 51, "symmetry": "Bu", "relative_intensity": null, "raman_active": false, "kinetic_energy": "Ba 94%"}, {"frequency_cm-1": 62, "symmetry": "Bg", "relative_intensity": null, "raman_active": false, "kinetic_energy": "Ir 81%"}, {"frequency_cm-1": 63, "symmetry": "E2g", "relative_intensity": null, "raman_active": true, "kinetic_energy": "Ba 74%, Ir 20%"}, {"frequency_cm-1": 64, "symmetry": "E1g", "relative_intensity": null, "raman_active": true, "kinetic_energy": "Ba 87%"}, {"frequency_cm-1": 66, "symmetry": "Ag", "relative_intensity": null, "raman_active": true, "kinetic_energy": "Ba 88%"}, {"frequency_cm-1": 71, "symmetry": "E1u (⊥ c)", "relative_intensity": 0, "raman_active": false, "kinetic_energy": "Ba 84%"}, {"frequency_cm-1": 74, "symmetry": "E2u", "relative_intensity": null, "raman_active": false, "kinetic_energy": "Ba 90%"}, {"frequency_cm-1": 85, "symmetry": "Au (∥ c)", "relative_intensity": 1, "raman_active": false, "kinetic_energy": "Ir 69%, Ba 28%"}, {"frequency_cm-1": 87, "symmetry": "Ag", "relative_intensity": null, "raman_active": true, "kinetic_energy": "Ba 97%"}, {"frequency_cm-1": 102, "symmetry": "Bg", "relative_intensity": null, "raman_active": false, "kinetic_energy": "Ba 80%, Ir 17%"}, {"frequency_cm-1": 109, "symmetry": "E2g", "relative_intensity": null, "raman_active": true, "kinetic_energy": "Ba 70%, Ir 23%"}, {"frequency_cm-1": 110, "symmetry": "Bu", "relative_intensity": null, "raman_active": false, "kinetic_energy": "Ba 97%"}, {"frequency_cm-1": 110, "symmetry": "E1u (⊥ c)", "relative_intensity": 7, "raman_active": false, "kinetic_energy": "Ba 51%, Ir 40%"}, {"frequency_cm-1": 146, "symmetry": "Bu", "relative_intensity": null, "raman_active": false, "kinetic_energy": "N 78%", "motion": "shifts CN groups"}, {"frequency_cm-1": 160, "symmetry": "E2g", "relative_intensity": null, "raman_active": true, "kinetic_energy": "N 75%", "motion": "shifts CN groups"}, {"frequency_cm-1": 167, "symmetry": "E1u (⊥ c)", "relative_intensity": 7, "raman_active": false, "kinetic_energy": "N 81%", "motion": "shifts CN groups"}, {"frequency_cm-1": 172, "symmetry": "Ag", "relative_intensity": null, "raman_active": true, "kinetic_energy": "N 71%, C 15%", "motion": "shifts CN groups"}, {"frequency_cm-1": 208, "symmetry": "E1g", "relative_intensity": null, "raman_active": true, "kinetic_energy": "N 75%", "motion": "shifts CN groups"}, {"frequency_cm-1": 211, "symmetry": "Au (∥ c)", "relative_intensity": 6, "raman_active": false, "kinetic_energy": "N 81%", "motion": "shifts CN groups"}, {"frequency_cm-1": 213, "symmetry": "E2u", "relative_intensity": null, "raman_active": false, "kinetic_energy": "N 78%", "motion": "shifts CN groups"}, {"frequency_cm-1": 220, "symmetry": "Bg", "relative_intensity": null, "raman_active": false, "kinetic_energy": "N 86%", "motion": "shifts CN groups"}, {"frequency_cm-1": 423, "symmetry": "Bu", "relative_intensity": null, "raman_active": false, "kinetic_energy": "C 85%", "motion": "turns CN groups"}, {"frequency_cm-1": 424, "symmetry": "Ag", "relative_intensity": null, "raman_active": true, "kinetic_energy": "C 83%, N 16%", "motion": "turns CN groups"}, {"frequency_cm-1": 501, "symmetry": "E1u (⊥ c)", "relative_intensity": 4, "raman_active": false, "kinetic_energy": "C 74%, N 18%", "motion": "turns CN groups"}, {"frequency_cm-1": 503, "symmetry": "E2g", "relative_intensity": null, "raman_active": true, "kinetic_energy": "C 73%, N 19%", "motion": "turns CN groups"}, {"frequency_cm-1": 520, "symmetry": "E2u", "relative_intensity": null, "raman_active": false, "kinetic_energy": "C 83%, N 16%", "motion": "turns CN groups"}, {"frequency_cm-1": 521, "symmetry": "E1g", "relative_intensity": null, "raman_active": true, "kinetic_energy": "C 83%, N 17%", "motion": "turns CN groups"}, {"frequency_cm-1": 559, "symmetry": "E2g", "relative_intensity": null, "raman_active": true, "kinetic_energy": "N 46%, C 46%", "motion": "shifts CN groups"}, {"frequency_cm-1": 559, "symmetry": "E1u (⊥ c)", "relative_intensity": 8, "raman_active": false, "kinetic_energy": "C 47%, N 45%", "motion": "shifts CN groups"}, {"frequency_cm-1": 566, "symmetry": "Ag", "relative_intensity": null, "raman_active": true, "kinetic_energy": "N 60%, C 40%", "motion": "shifts CN groups"}, {"frequency_cm-1": 567, "symmetry": "Bu", "relative_intensity": null, "raman_active": false, "kinetic_energy": "N 60%, C 40%", "motion": "shifts CN groups"}, {"frequency_cm-1": 579, "symmetry": "Au (∥ c)", "relative_intensity": 4, "raman_active": false, "kinetic_energy": "C 87%", "motion": "turns CN groups"}, {"frequency_cm-1": 581, "symmetry": "Bg", "relative_intensity": null, "raman_active": false, "kinetic_energy": "C 86%", "motion": "turns CN groups"}, {"frequency_cm-1": 1688, "symmetry": "E2g", "relative_intensity": null, "raman_active": true, "kinetic_energy": "C 59%, N 41%", "motion": "stretches C–N"}, {"frequency_cm-1": 1717, "symmetry": "E1u (⊥ c)", "relative_intensity": 100, "raman_active": false, "kinetic_energy": "C 59%, N 41%", "motion": "stretches C–N"}, {"frequency_cm-1": 1764, "symmetry": "Ag", "relative_intensity": null, "raman_active": true, "kinetic_energy": "C 60%, N 40%", "motion": "stretches C–N"}, {"frequency_cm-1": 1780, "symmetry": "Bu", "relative_intensity": null, "raman_active": false, "kinetic_energy": "C 60%, N 40%", "motion": "stretches C–N"}]}, "structure": {"cell": {"a": 9.267, "c": 5.793}, "sites": [["Ba", "6h", 0.3757, 0.0715, 0.25], ["Ir", "2c", "1/3", "2/3", 0.25], ["C", "6h", 0.1477, 0.6994, 0.25], ["N", "6h", 0.0303, 0.7262, 0.25]], "relaxed_in": "r²SCAN", "starting_structure": "a calculated one from the Materials Project"}, "ground_state": {"method": "r²SCAN", "program": "dft", "energy_above_hull_meV_per_atom": 0, "magnetic_order": "none"}, "notes_on_the_results": {"notes": ["The Born charges, as means over directions and each element's atoms, are 2.52 for Ba, −4.33 for Ir, 1.70 for C and −2.78 for N. A line's dipole needn't follow from the mean Born charges, since their principal values run from 1.08 to 3.90 for Ba, from 0.61 to 3.66 for C and from −5.09 to −1.62 for N.", "The remaining notes are on the crystal's structure and ground state.", "At its size, the gap in r²SCAN is typically 20 to 40% too narrow, by our tests, and can be under half the real one."]}, "run_times": {"this_property": ["r²SCAN DFPT Γ-point phonons, permittivity and Born charges with their ground state (20 atoms, 96 k-points, further k-points of its own for the field's response): 99 s on 16 vCPUs (AMD EPYC)."]}}